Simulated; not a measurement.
{"formula": "K4NdEr3Se8", "space_group": "R-3m", "property": "relaxed structure and formation energy", "method": {"name": "r²SCAN+rVV10", "program": "our DFT code"}, "notes": ["A learned potential took the relaxation's first steps, and DFT finished it. No distortion of lower symmetry was looked for, except any that an order of spins or orbitals brings, so the crystal may be unstable against one.", "The hull is built from a list of measured and predicted phases of these elements, in the same method. Most of those were relaxed by a learned potential and then loosely by DFT, which in a few left the potential's cell as it was.", "A label such as K1 counts that element's sites, in the structure's order.", "The formation energy is relative to bcc K, double hcp Nd, hcp Er (taken without spin, though weak 5d moments would lower that metal by about 20 meV per atom in r²SCAN with 4f frozen) and trigonal Se.", "Our list of phases has no other structure of this formula, so none was compared.", "Nd and Er are calculated as trivalent, with their 4f electrons held in the core, so those moments and levels are left out. Their PAW files are pslibrary's, regenerated with an added f projector that was set by agreement with VASP.", "Holding 4f in the core leaves false steps in formation energy from one lanthanide to the next. The energy above the hull mostly cancels these steps. A frozen 4f shell overstates the lanthanides' contraction. In our r²SCAN tests against measured cells, insulators' volumes were typically 2% too large with Pr or Nd and 1 to 2% too small with Dy to Tm, against 0.5% too large with Y, La or Lu.", "The gap in r²SCAN+rVV10 is usually too narrow, but the 4f levels that are left out, above all Pr's and Tb's, can really lie inside a wide gap, and make the real one narrower still."], "caution": "Some of these results are doubtful; see the notes after them.", "values": {"formation_energy_eV_per_atom": -2.041, "energy_above_hull_meV_per_atom": 5, "band_gap_eV": 2.21, "density_g_per_cm3": 5.22, "volume_Å3_per_atom": 28.53, "magnetic_order_without_4f_moments": "none", "dimensions_of_bonding": 3, "is_polar": false, "nearest_neighbours_Å": {"Er–Se": 2.85, "Nd–Se": 2.94, "K–Se": 3.21}, "neighbours": {"K1": "6 Se at 3.21 Å [KSe₆ octahedron, angles 78 to 102°]", "K2": "6 Se at 3.29 Å [KSe₆ octahedron, angles 79 to 101°]", "Nd": "6 Se at 2.94 Å [NdSe₆ octahedron, angles 86 to 94°]", "Er": "6 Se (4 at 2.85 and 2 at 2.86 Å) [ErSe₆ octahedron, angles 86 to 94°]", "Se1": "3 Er at 2.86 Å and 3 K at 3.29 Å", "Se2": "2 Er at 2.85 Å, 1 Nd at 2.94 Å and 3 K (1 at 3.21 and 2 at 3.29 Å)"}, "lowest_mixture_of_other_formulas": [{"formula": "KErSe2", "space_group": "R-3m", "share_of_atoms": 0.75, "formation_energy_eV_per_atom": -2.05, "structure_is_by_analogy": true}, {"formula": "KNdSe2", "space_group": "R-3m", "share_of_atoms": 0.25, "formation_energy_eV_per_atom": -2.036, "structure_is_by_analogy": true}], "energy_above_that_mixture_meV_per_atom": 5}, "structure": {"cell": {"a": 8.352, "c": 22.67}, "sites": [["K", "3a", 0, 0, 0], ["K", "9e", 0.5, 0, 0], ["Nd", "3b", 0, 0, 0.5], ["Er", "9d", 0.5, 0, 0.5], ["Se", "6c", 0, 0, 0.2349], ["Se", "18h", 0.162, 0.838, 0.097]], "relaxed_in": "r²SCAN+rVV10", "before_relaxation": {"source": "a calculated one from the Alexandria database", "space_group": "R-3m", "cell": {"a": 8.448, "c": 23.055}, "sites": [["K", "3a", 0, 0, 0], ["K", "9e", 0.5, 0, 0], ["Nd", "3b", 0, 0, 0.5], ["Er", "9d", 0.5, 0, 0.5], ["Se", "6c", 0, 0, 0.2342], ["Se", "18h", 0.1622, 0.8378, 0.0979]]}}, "notes_on_the_results": {"notes": ["Through its 6 Se, Nd shares edges with 6 Er. Through its 6 Se, Er shares edges with 2 Nd and 4 Er. That count leaves out K.", "No moments survive from a start with parallel spins.", "Whether the band gap is direct is left open, since the calculated cell is nearly 4 copies of a smaller one, whose bands it folds together."], "on_the_method": {"known_error": "On compounds with a large volume per atom in our tests, it missed measured formation enthalpies by 0.06 eV per atom and volumes by 1.7% on average. Its competing phases and elements may have used any of our builds. Put on one zero, their energies agreed within 0.13 meV per atom in nine of ten, but about one magnetic run in fifty ended in another state."}}, "run_times": {"relaxation_and_ground_state": ["The learned potential PET-OMat, first guess at the structure, which DFT may not use (16 atoms): 6 s on 4 vCPUs (AMD EPYC).", "Our DFT code, r²SCAN+rVV10 single point, 2 runs (16 atoms): 16 s (25 k-points, spin-polarised) and 20 s (108 k-points) on 4 vCPUs (Intel Xeon).", "Our DFT code, r²SCAN+rVV10 relaxation (16 atoms, 25 k-points, 5 steps): 14 s on 16 vCPUs (Intel Xeon).", "Our DFT code, r²SCAN+rVV10 single point with band energies (16 atoms, 25 k-points, bands at 35 k-points): 15 s on 16 vCPUs (Intel Xeon).", "Our DFT code, r²SCAN+rVV10 single point with band energies (16 atoms, 25 k-points, bands at 3 k-points): 13 s on 4 vCPUs (Intel Xeon).", "Together these used 11 vCPU-minutes."]}}